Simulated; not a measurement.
{"step": "AlCl3* → AlCl2* + Cl*", "covered_by": "Sc*, 12 in the cell, or 10.3 a nm²", "face": "Al₃Sc(111)", "about": "Part of a network of reactions for the thermal atomic layer deposition of Al3Sc on itself. The slab was cut from the crystal at rev-vdW-DF2's lattice (a = 4.094 Å), and is 7.3 Å thick, with its lowest 50% of atoms held and Al and Sc outermost. In rev-vdW-DF2 it had the lowest surface energy of 9 endings of 5 low-index faces that aren't polar, each in its smallest cell, at chemical potentials midway between those of the film's equilibria with its two neighbouring solids. In rev-vdW-DF2's tests of this slab with Cl, CO and an adatom, a finer k-mesh than the energies' moved an energy of adsorption by up to 0.03 eV (2.3%), a wider cell (where the site was the same) by 0.04 eV (2.8%), and more held layers by 0.11 eV (7.6%), where the percentages are of those energies' mean size.", "method": "Plane-wave PAW DFT in our DFT code. rev-vdW-DF2 made the structures and vibrations, from starts that learned potentials proposed, and r²SCAN+rVV10, optB88-vdW and RPBE are single points on those structures. optB88-vdW is close kin to rev-vdW-DF2, so their agreement shows little. RPBE has no dispersion, so it binds large fragments too weakly, to the slab and to each other. A star marks what is adsorbed. Energies are electronic, with no zero-point energy unless they say so. PET-MAD ran with D3 dispersion. The slab is Al48Sc16, with its lowest 32 atoms held, in a cell of 1.16 nm² by 30 Å, with a dipole correction. Its k-mesh is 2×2 shifted for structures and 3×3 shifted for energies, which are extrapolated from a Gaussian smearing of 0.2 eV. Each energy had a search for lower electronic states. rev-vdW-DF2's also tested for a magnet, and the other methods have spin only where it found one. But r²SCAN+rVV10, which favours magnets, was tried with spin on this layer in any case. In a bond or a structure the slab's atoms are marked (s) and the layer's (l), and z is from the slab's highest atom under the layer alone. Atoms count as bonded within 1.22 times the sum of their covalent radii plus 0.1 Å, and hollows of different stacking aren't told apart. Wavenumbers are with the slab held still, so by the reduced mass the stretch of a bond to one of its atoms is too low, by up to about half where that atom is much the lighter. The layer is held still too, so the stretch of a heavy atom's bond to one of its light atoms can be several times too low. The layer serves as the surface. Its atoms stay near their places in the lowest arrangement found in which all touch the slab, and none of the slab's moves by over about 1.8 Å. Each energy is taken against that layer alone. Whatever the equation names is added to the whole layer. Whether such a layer would form, or last at a process's temperature, isn't tested here. Each reactant and product is at its lowest found, in a cell of its own with the whole layer. But AlCl3* was sought by landing the free molecule, so a lower form may lie behind a barrier. A path may pass through such a form, and the values still count from the given one.", "the_layer_alone_in_rev-vdW-DF2": {"copies_by_their_bonds": {"Sc to 3 Al": 8, "Sc to 1 Sc": 4}, "contacts_of_bonding_length_between_copies": {"Sc–Sc": 36}}, "search": "The learned potential PET-MAD began 36 scans and 80 guesses with the bonds half made, and refined the lowest. Another search began from a low pose of AlCl3* that DFT had relaxed. DFT tried only the lowest few paths, and a lower one may exist. Moves between sites are taken to be faster than the step.", "known_errors": ["Against 15 barriers of small molecules on Ru, Rh, Ir and NiAl, derived from measurements (three are those of functionals that match molecular beams, one of them RPBE), the mean absolute error was 0.41 eV (46% of the mean size) in rev-vdW-DF2, 0.50 (55%) in r²SCAN+rVV10, 0.35 (39%) in optB88-vdW and 0.16 (18%) in RPBE. On average rev-vdW-DF2 put the 7 from the gas 0.56 eV (77%) too low, the 5 splittings on the surface 0.29 eV (31%) too low and the 3 recombinations 0.28 eV (22%) too high. In rev-vdW-DF2, 29 differences between them of over 0.2 eV (0.87 on average) were 58% off, and 86% had the right sign. So rev-vdW-DF2 missed our pass mark (0.2 eV and 25%, with differences under 50% off and 85% right in sign). RPBE met it. Trends between faces are barely tested. No measured case had a halogen, a precursor or a large ligand, or was on Mo or a silicide.", "In all 26 whole reactions that were checked against tabulated enthalpies (of metal halides, carbonyls and RuO₄), all four methods put the way from the gaseous precursor to the film too far uphill, by a mean 1.6 to 1.9 eV a molecule (47% to 57% of the mean size). Their spread doesn't show this error, and how it's shared among the steps is unknown.", "That check is of clean faces. Among spectators only two values were checked, water's binding among O on Ru and CO's barrier to burning among O on Rh (with 0.44 of a layer, against the measured 0.5), and the mean absolute error was 0.18 eV (20% of the mean size) in rev-vdW-DF2, 0.33 (37%) in r²SCAN+rVV10, 0.18 (21%) in optB88-vdW and 0.27 (30%) in RPBE. These are too few for a pass.", "A lower arrangement may exist. A fragment that is no step's reactant has seldom had such a start.", "Of 161 random states and tops on covered faces, a search twice as long from another seed found one lower by over 0.1 eV for 29 (18%), by 1.12 eV at most, and only a higher one for 25. It found one for 1 of the 2 that had none.", "In 14 random cases with no spin in the narrower cells, VASP's r²SCAN+rVV10 gave the saddles' heights over their two ends within 0.008 eV of this program's on average (1.0% of their mean size), and 0.04 eV at worst."], "outcome": "The top is a saddle that was converged on DFT's forces, with a negative curvature along its mode. DFT relaxations from its two sides gave the structures before and after it. Those could stop at 0.05 eV/Å, so either may be a shelf and no true minimum.", "top_above_the_reactants_eV": {"covered": {"rev-vdW-DF2": 0.19, "r²SCAN+rVV10": 0.22, "optB88-vdW": 0.17, "RPBE": 0.1, "range": "0.12 eV, 71% of their mean size (0.05 eV without RPBE)"}, "clean": {"rev-vdW-DF2": 0.08, "r²SCAN+rVV10": 0.13, "optB88-vdW": 0.09, "RPBE": 0.12}}, "top_above_the_free_molecule_eV": {"covered": {"rev-vdW-DF2": -3.97, "r²SCAN+rVV10": -4.12, "optB88-vdW": -4.07, "RPBE": -3.47, "range": "0.65 eV, 17% of their mean size (0.15 eV without RPBE)", "signs": "agree"}, "clean": {"rev-vdW-DF2": -1.72, "r²SCAN+rVV10": -1.72, "optB88-vdW": -1.75, "RPBE": -0.78}}, "rise_of_the_top_from_the_clean_face_eV": {"rev-vdW-DF2": -2.25, "r²SCAN+rVV10": -2.4, "optB88-vdW": -2.32, "RPBE": -2.69, "range": "0.44 eV, 18% of their mean size (0.15 eV without RPBE)", "signs": "agree"}, "rates": {"about": "By transition-state theory, at kT/h over the highest in free energy of the top and the two sides, with no tunnelling, diffusion or count of equivalent paths. Where two fragments meet, a constant is per site, and is to be multiplied by both coverages. The adsorbate's atoms vibrate harmonically on a rigid slab, with imaginary modes and those under 50 cm⁻¹ raised to that, which understates the entropy of what is loosely bound. They leave out the layer's own vibrations and the entropy of its arrangements. The products apart have no energy here, so no rise to them is counted.", "°C": [200, 300, 400], "forward": {"rev-vdW-DF2_zero_point_change_to_the_top_eV": -0.01, "rev-vdW-DF2_prefactor_over_the_top_at_300_°C_per_s": "7.7e+12", "log10_rate_constant_per_s": {"rev-vdW-DF2": [11.0, 11.3, 11.6], "r²SCAN+rVV10": [10.6, 11.0, 11.3], "optB88-vdW": [11.2, 11.5, 11.7], "RPBE": [11.9, 12.1, 12.2], "range": [1.3, 1.1, 0.9], "range_without_RPBE": [0.6, 0.5, 0.4]}}, "from_the_gas": {"about": "Of an ideal gas that is trapped at every collision, and then either leaves or takes this step, on 15 sites a nm².", "collisions_per_site_and_s_at_10_Pa": [7000.0, 6400.0, 5900.0], "log10_chance_per_collision": {"rev-vdW-DF2": [0.0, 0.0, 0.0], "r²SCAN+rVV10": [0.0, 0.0, 0.0], "optB88-vdW": [0.0, 0.0, 0.0], "RPBE": [0.0, 0.0, 0.0], "range": [0.0, 0.0, 0.0], "range_without_RPBE": [0.0, 0.0, 0.0]}}}, "in_rev-vdW-DF2": {"apart": {"AlCl3*": "Al to 4 Sc; Cl to 1 Sc (×3)"}, "along_the_path": {"before": {"eV_against_the_top_on_the_structures_mesh": -0.19, "parting_Al1–Cl4_Å": 2.4, "bonded": "Al to 4 Sc; Cl to 1 Sc (×3)"}, "top": {"eV_against_the_top_on_the_structures_mesh": 0.0, "parting_Al1–Cl4_Å": 3.96, "bonded": "Al to 4 Sc; Cl to 1 Sc (×3)"}, "after": {"eV_against_the_top_on_the_structures_mesh": -0.8, "parting_Al1–Cl4_Å": 5.6, "bonded": "Al to 4 Sc; Cl to 1 Sc (×2); Cl to 3 Sc"}}, "at_the_top": {"bonds_to_the_slab_Å": {"Al1–Sc(l)": [2.58, 3.01, 3.01, 3.37], "Cl2–Sc(l)": [2.5], "Cl3–Sc(l)": [2.5], "Cl4–Sc(l)": [2.3]}, "own_bonds_Å": {"Al1–Cl2": 2.38, "Al1–Cl3": 2.38}, "bader_charge_e": -2.39, "bader_charges_e": {"Al1": -0.08, "Cl2": -0.81, "Cl3": -0.81, "Cl4": -0.7}, "work_function_eV": {"the_layer_alone": 3.72, "with_it": 4.54}, "wavenumbers_cm-1": "15i 20 53 57 91 126 158 174 204 289 296 335", "structure_Å": "Al1 0.00 0.00 4.53; Cl2 1.79 -0.91 5.80; Cl3 -1.80 -0.88 5.80; Cl4 -0.03 3.75 5.79; Sc(l) -0.02 0.43 1.98; Sc(l) 2.58 -1.09 3.43; Sc(l) -2.59 -1.08 3.44; Sc(l) -0.03 3.22 3.55"}}, "doubts": ["Some of these results are doubtful; see the notes after them."], "notes_on_the_results": {"doubts": ["AlCl3* has a moment in r²SCAN+rVV10 that differs from rev-vdW-DF2's by over 2 μB, so that energy may include the slab's own magnetism.", "AlCl3* had the program's warning on its electronic state: lower energy magnetic state.", "In rev-vdW-DF2 4 of 5 starts of AlCl3* didn't stay as they were. The lowest of those became AlCl* + 2 Cl*, 1.18 eV below the given state, which may be short-lived.", "On PET-MAD 111 of 112 starts of AlCl3* broke up, so it may split as it lands. Its state is only the lowest that stayed whole.", "The top moves an atom of the slab or the layer by 0.83 Å, so it doesn't simply lie on the face as that was cut.", "The top has a moment in r²SCAN+rVV10 that differs from rev-vdW-DF2's by over 2 μB, so that energy may include the slab's own magnetism.", "The top had the program's warning on its electronic state: unconfirmed state.", "The layer alone has a moment in r²SCAN+rVV10 that differs from rev-vdW-DF2's by over 2 μB, so that energy may include the slab's own magnetism."]}, "run_times": ["a search for a fragment's layers with the learned potential PET-MAD (84 atoms): 1,214 s on 16 vCPUs (AMD EPYC).", "anneals by molecular dynamics, and relaxations with a learned potential, and not DFT (76 atoms): 94 s on one shared H100.", "relaxations with a learned potential, and not DFT (76 atoms): 1 s on one shared H100.", "rev-vdW-DF2 relaxation of a slab in our DFT code, 5 runs (76 atoms): 102 to 203 s each on 16 vCPUs (AMD EPYC, Intel Xeon).", "rev-vdW-DF2 single point on a slab in our DFT code, with a search for lower electronic states, 4 runs (76 to 80 atoms): 28 to 596 s each on 16 vCPUs (AMD EPYC, Intel Xeon).", "a search for a fragment's poses with the learned potential PET-MAD (80 atoms): 877 s on 16 vCPUs (AMD EPYC).", "a search for a step's saddles with the learned potential PET-MAD, 2 runs (80 atoms): 1,102 to 3,356 s each on 16 vCPUs (AMD EPYC, Intel Xeon).", "rev-vdW-DF2 search for a saddle and its ends in our DFT code, with the learned potential PET-MAD choosing the steps, 2 runs (80 atoms): 774 to 2,282 s each on 16 vCPUs (AMD EPYC, Intel Xeon).", "r²SCAN+rVV10 single point on a slab in our DFT code, with a search for lower electronic states, 4 runs (76 to 80 atoms): 126 to 6,991 s each on 16 vCPUs (Intel Xeon).", "optB88-vdW single point on a slab in our DFT code, with a search for lower electronic states, 2 runs (76 to 80 atoms): 44 to 102 s each on 16 vCPUs (AMD EPYC, Intel Xeon).", "RPBE single point on a slab in our DFT code, with a search for lower electronic states, 2 runs (76 to 80 atoms): 31 to 66 s each on 16 vCPUs (AMD EPYC, Intel Xeon).", "rev-vdW-DF2 relaxation of a held top in our DFT code, with the learned potential PET-MAD choosing the steps (80 atoms): 100 s on 16 vCPUs (Intel Xeon).", "rev-vdW-DF2 force constants of an adsorbate by finite differences in our DFT code (80 atoms): 444 s on 16 vCPUs (Intel Xeon)."]}